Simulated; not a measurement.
{"formula": "Fe2BP3O12", "space_group": "P6_3/m", "property": "the gap in a hybrid made for molecules, with unscreened exchange at long range", "method": {"name": "a long-range corrected hybrid, starting from the crystal as relaxed in r²SCAN+U (U = 2.5 eV on Fe)", "program": "dft", "settings": {"hybrid": "LC-wPBE"}, "run_in": "LC-ωPBE", "as_run": ["The DFT code calculated the crystal as relaxed in r²SCAN+U, with no atom moved and in its magnetic order, in LC-ωPBE, which has no exact exchange at short range and 100% at long range, on PBE."], "in_general": "CAM-B3LYP (Yanai et al., 2004) and LC-ωPBE (Vydrov and Scuseria, 2006) lack a crystal's screening. Spin–orbit coupling and zero-point motion are left out. Allowing for those, in our tests CAM-B3LYP's gaps were 1 to 3 eV too wide in semiconductors and main-group oxides, and LC-ωPBE's 4 to 5, reaching 5 and 7 with partly filled d shells. CAM-B3LYP was within about 1 eV in alkali halides and alkaline-earth fluorides. The DFT code gives the levels and the moments. Our own scripts find the band edges, taking levels between the k-mesh's points from a like hybrid of shorter range."}, "notes": ["The DFT code calculated the crystal as relaxed in r²SCAN+U, with no atom moved and in its magnetic order, in LC-ωPBE, which has no exact exchange at short range and 100% at long range, on PBE."], "structure": {"cell": {"a": 8.037, "c": 7.44}, "sites": [["Fe", "4f", "1/3", "2/3", 0.0485], ["B", "2a", 0, 0, 0.25], ["P", "6h", 0.3601, 0.0452, 0.25], ["O", "6h", 0.0577, 0.1903, 0.25], ["O", "6h", 0.1251, 0.5219, 0.25], ["O", "12i", 0.1629, 0.7298, 0.5798]], "relaxed_in": "r²SCAN+U (U = 2.5 eV on Fe)", "starting_structure": "a measured one from the Crystallography Open Database"}, "values": {"band_gap_by_LC-ωPBE_in_eV": 9.62}, "notes_on_the_results": {"notes": ["Band gap (LC-ωPBE): 9.62 eV, indirect, from L to Γ. The least direct gap is 9.66 eV, at A. r²SCAN+U's own gap is 2.99 eV, and its least direct gap is 3.01 eV.", "Moments in LC-ωPBE: Fe 4.06 (4.02 before) μB, with a net moment of 0.00 μB per formula unit."]}, "run_times": {"this_calculation": ["LC-ωPBE single point (36 atoms, 3×3×3 k-mesh, spin-polarised): 5.5 min on 16 vCPUs (AMD EPYC).", "The DFT code, double-range-separated hybrid single point with band energies (36 atoms, 3×3×3 k-mesh, bands at 4 k-points, spin-polarised): 8.7 min on 16 vCPUs (AMD EPYC).", "Together these used 3.8 vCPU-hours."]}}